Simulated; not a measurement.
{"formula": "CrSi2", "space_group": "I4/mmm", "property": "relaxed structure and formation energy", "method": {"name": "r²SCAN", "program": "dft", "known_error": "On alloys and other crystals with few anions or none in our tests, it missed measured formation enthalpies by 0.05 eV per atom and volumes by 1.5% on average. Its competing phases and elements may have used any of our builds. Put on one zero, their energies agreed within 0.13 meV per atom in nine of ten, but about one magnetic run in fifty ended in another state."}, "notes": ["A learned potential took the relaxation's first steps, and DFT finished it. No distortion of lower symmetry was looked for, except any that an order of spins or orbitals brings, so the crystal may be unstable against one.", "The hull is built from a list of measured and predicted phases of these elements, in the same method. Most of those were relaxed by a learned potential and then loosely by DFT, which in a few left the potential's cell as it was.", "In our tests the cohesive energies of 22 transition metals missed by 0.4 eV per atom on average, and a compound carries its elements' errors in proportion.", "The states at the Fermi level are averaged over about 0.1 eV.", "The relaxed crystal is itself among the listed phases, one from the Materials Project.", "r²SCAN puts the magnetic metals Cr, Fe and Co too low in energy beside many of their compounds, so one that has been made can seem unstable, most of all where that element is among its competing phases. In our tests, the formation energies of CoSb, Co₂P, Zr₂Co, HfCo₂, FeGe, FeSi and Cr₃Si lay about 0.1 to 0.2 eV per atom above measured ones, but those of Pt's alloys with Cr or Fe (CrPt₃, FePt, FePt₃ and Fe₃Pt) lay about as far below."], "caution": "Some of these results are doubtful; see the notes after them.", "values": {"formation_energy_eV_per_atom": -0.267, "energy_above_hull_meV_per_atom": 0, "cohesive_energy_eV_per_atom": 4.54, "band_gap_eV": 0.0, "states_at_fermi_level_per_eV_per_atom": 0.05, "unenhanced_sommerfeld_coefficient_mJ_per_K2_per_mol_of_atoms": 0.13, "density_g_per_cm3": 5.16, "volume_Å3_per_atom": 11.61, "magnetic_order": "none", "dimensions_of_bonding": 3, "is_polar": false, "nearest_neighbours_Å": {"Si–Si": 2.43, "Cr–Si": 2.48}, "neighbours": {"Cr": "10 Si (8 at 2.48 and 2 at 2.52 Å) and 4 Cr at 3.05 Å", "Si": "5 Si (1 at 2.43 and 4 at 2.52 Å) and 5 Cr (4 at 2.48 and 1 at 2.52 Å)"}, "lowest_mixture_of_other_formulas": [{"formula": "Cr3Si4", "space_group": "I4/mmm", "share_of_atoms": 0.778, "formation_energy_eV_per_atom": -0.186, "structure_is_from": "Alexandria"}, {"formula": "Si", "share_of_atoms": 0.222}], "energy_above_that_mixture_meV_per_atom": -123}, "measured": ["Measured on CrSi2 (P6222): band gap 0.3 eV (approximate).", "Measured on CrSi2 (P6222): band gap 0.3 eV (300 K).", "Measured on CrSi2 (P6222): band gap 0.34 eV (300 K, bulk sample).", "Measured on CrSi2 (P6222): density 4.98 g/cm³ (300 K).", "Measured on CrSi2 (C40, P6222): density 4.91 g/cm³.", "Measured on CrSi2 (C40, P6222): density 4910 kg/m³.", "Measured on CrSi2 (hexagonal, P6222): formation enthalpy -100.5 kJ/mol (298 K).", "Measured on CrSi2 (P6222): formation enthalpy -80 kJ/mol (298 K).", "Measured on CrSi2 (C40, P6222): formation enthalpy -0.347 eV/atom.", "Measured on CrSi2 (P6422): volume 12.02 Å³/atom (diffraction)."], "structure": {"cell": {"a": 3.053, "c": 7.472}, "sites": [["Cr", "2a", 0, 0, 0], ["Si", "4e", 0, 0, 0.3373]], "relaxed_in": "r²SCAN", "before_relaxation": {"source": "a calculated one from the Open Quantum Materials Database", "space_group": "I4/mmm", "cell": {"a": 3.082, "c": 7.524}, "sites": [["Cr", "2a", 0, 0, 0], ["Si", "4e", 0, 0, 0.3366]]}}, "notes_on_the_results": {"notes": ["The formation energy is relative to antiferromagnetic bcc Cr and diamond Si.", "Another structure of this formula, a measured one (COD 1532201) in space group P6_422, lies 21 meV per atom above the crystal.", "Not all of this formula's structures in our list were calculated, and another may lie nearer to the crystal in energy than the one that is 21 meV per atom higher.", "No lower state came from starting with parallel or opposed spins.", "It has no gap, as the valence and conduction bands overlap, by at least 0.39 eV."]}, "run_times": {"relaxation_and_ground_state": ["The learned potential PET-OMat, first guess at the structure, which DFT may not use (3 atoms): 9 s on 4 vCPUs (AMD EPYC).", "r²SCAN single point, 17 runs: from 4 s (3 atoms, 972 k-points, light settings) to 19 s (6 atoms, 512 k-points, spin-polarised, light settings) on 4 vCPUs, summing to 2.5 min.", "r²SCAN relaxation (3 atoms, 1,125 k-points, 6 steps): 6 s on 4 vCPUs (Intel Xeon).", "r²SCAN relaxation (3 atoms, 6,561 k-points, 3 steps): 6 s on 16 vCPUs (AMD EPYC).", "r²SCAN single point with band energies, 4 runs (3 atoms, 1,600 k-points): from 4 s (bands at 5 k-points) to 14 s (bands at 1,647 k-points) on 4 vCPUs, summing to 31 s.", "Together these used 15 vCPU-minutes."]}}